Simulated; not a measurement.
{"formula": "TiTa2Nb", "space_group": "F-43m", "property": "Bader charges", "method": {"name": "r²SCAN, with Bader's analysis of the density", "program": "our DFT code", "known_error": "In our tests on over 100 crystals, our DFT code's and VASP's mean charges of an element differed by 0.01 e in the median, and by about 0.3 e at most, in perchlorates, where our DFT code's match a calculation with all the electrons."}, "notes": ["A Bader charge is not an oxidation state: in a salt it's usually smaller, and in an alloy it also counts how the atoms share the space.", "Our own script averages the atoms' charges, and gives any maximum of the density on a bond between two like atoms of a non-metal or metalloid to those atoms.", "Electrons between the atoms, as in an electride, count as an atom's unless the density has a maximum there.", "The values leave out spin–orbit coupling.", "The remaining notes are on the crystal's structure and ground state.", "r²SCAN can give a metal moments that are too large, or that the real one lacks, and can choose the wrong order."], "structure": {"cell": {"a": 6.587}, "sites": [["Ti", "4a", 0, 0, 0], ["Ta", "4b", 0.5, 0.5, 0.5], ["Ta", "4c", 0.25, 0.25, 0.25], ["Nb", "4d", 0.75, 0.75, 0.75]], "relaxed_in": "r²SCAN", "starting_structure": "a calculated one from the Open Quantum Materials Database"}, "values": {"mean_charges_e": {"Ti": 1.0, "Ta": -0.48, "Nb": -0.03}, "mean_basin_volumes_Å3": {"Ti": 11.5, "Ta": 20.7, "Nb": 18.5}}, "ground_state": {"method": "r²SCAN", "program": "our DFT code", "energy_above_hull_meV_per_atom": 59, "magnetic_order": "ferromagnetic"}, "run_times": {"this_property": ["Our DFT code, r²SCAN single point with Bader charges (4 atoms, 16×16×16 k-mesh, spin-polarised): 67 s on 4 vCPUs (AMD EPYC)."]}}